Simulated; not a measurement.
{"what": "The least recoil energy that knocks NH off a surface, as in sputtering and in the ion step of plasma atomic layer etching", "surface": "AlN(10-10), with one NH₂ on each top Al and one H on each top N", "kick": "It's given to the group NH, led by its N, along the outward normal. All its atoms get the same velocity, whereas a real collision usually hits one. Of a recoil of the N alone, only 93% would be the motion of the group as a whole, so its threshold could be quite different.", "series": "Other records change the material, its ending, the modifier, its coverage, the kicked atoms or the angle.", "method": "Born–Oppenheimer molecular dynamics in plane-wave PAW DFT, with r²SCAN in VASP, a cutoff of 400 eV and no dipole correction. It has Γ alone, Gaussian smearing of 0.08 eV, whose free energy it follows, and the PAW files Al, H and N.", "search": "The kicked atoms are given one common velocity, and the rest start still, at 0 K. Velocity Verlet moves them on VASP's forces, with no thermostat and a time step that keeps each move under about 0.1 Å. As bonds stretch, the electrons are solved again from spin-polarised starts, and a lower state is taken. A trial near the threshold then goes back to about where that state became the lower. The energy that it still gains is added to the outward motion of the kicked atoms and their ligands. A trial ends once the leading atom has turned back, or has come clear, with whatever it carries, by 2.5 Å more than the covalent radii's sum and at least 4 Å, or by 0.8 Å less once it's over the whole slab and pulled by under 0.2 eV/Å. One that does neither in 1.6 ps or 700 steps, or that nears the slab's next image, counts as not leaving. One that is clear counts as leaving if it has energy to spare. That is its kinetic energy along the normal, less the binding that remains and the numerical drift of the total energy, of which a hot molecule, or one with atoms that weren't kicked, is charged only its rise's share. The binding comes from the slab and the fragment calculated apart, each neutral and as it stands. Kicks are tried until one that takes it off and one that doesn't lie within 6%. That assumes that a stronger kick never does less, which can fail where the atom runs into others or can take them with it. Where that seemed likely, a weaker kick was tried too.", "limits": "This is one site and one direction, and counts only the first flight. What leaves is taken to be neutral, and the electrons stay in their lowest state that was found. Their total spin is free to change, which a real flight may be too quick for, and would then cost more. There are no vibrations, which would spread the threshold, and no spin–orbit coupling, which would lower it for a heavy open-shell atom. It isn't the ion energy at which sputtering begins, since an ion passes on only part of its energy, and that has to be turned outwards.", "check_against_measurements": "Three thresholds in r²SCAN were checked against electron-beam damage. A threshold's largest part is the energy to free an atom, which was checked by 24 elements' cohesive energies, without zero-point or spin–orbit terms. In r²SCAN those are a mean of 0.36 eV (6%) off, and the differences between elements 0.51 eV (25%), of which 94% have the right sign. The three thresholds meet the marks that were set beforehand, and those differences miss theirs, of 20%. Neither check has a surface of this sort, so it's unchecked.", "slab": "Al₄₈H₃₆N₆₀, over 93 Å². The slab was cut from the bulk crystal, with 4 bilayers and the same ending on its back. That and the lowest 2 bilayers are held. The best arrangements from annealing with the learned potential PET-MAD-S were at most 0.01 eV lower in DFT. Its lattice is r²SCAN+rVV10's, from our DFT code. Its free atoms were relaxed in r²SCAN in VASP, to a largest force of 0.03 eV/Å.", "threshold_in_r²SCAN": {"eV": 11.1, "between_eV": [10.77, 11.36], "found": "as the middle of those two kicks, to within 2.7%", "the_N_leaves_just_above_it_as": "NH", "ratio_to_the_frozen_removal_energy": 1.4}, "the_kicked_atoms": {"about": "In r²SCAN, before the kick. Bonds are judged by distance, up to 1.25 times the covalent radii's sum, but none is counted between a compound's cations, and only one for an H on a non-metal. Bader's charges scatter by about 0.1 e between like atoms.", "kicked_mass_Da": 15.0, "depth_of_the_N_under_the_highest_atom_Å": 2.61, "bonds_to_the_rest_Å": {"N–Al": [1.88, 1.88, 1.9]}, "bonds_within_the_group_Å": {"N–H": [1.03]}, "Bader_charges_e": {"the_kicked_N": -2.08, "the_whole_group": -1.62, "mean_of_the_atoms_that_hold_it": {"Al": 2.4}}, "the_slab's_gap_on_these_k_points_eV": 4.26}, "frozen_removal_energy": {"about": "The energy to take the kicked atoms far away with every atom frozen, theirs and the slab's, as single points on the r²SCAN structure. The slab and the free atoms are each neutral, and each the lowest that a few starting spins led to. The other methods start from r²SCAN's electronic states, and only rVV10 has long-range dispersion. Nothing relaxes, so it's more than a desorption energy.", "eV": {"r²SCAN": 7.9, "r²SCAN+rVV10": 8.02, "PBEsol": 8.04, "RPBE": 7.03, "HSE06": 7.7}, "the_methods": "agree that it costs energy", "spread_eV": 1.01, "spread_%_of_r²SCAN's": 12.7, "moments_in_r²SCAN_μB": {"free NH": 2, "the slab that is left": 0.0}}, "trials_in_r²SCAN": [{"kick_eV": 10.77, "outcome": "the N turned back", "after_fs": 79, "steps_calculated": 80, "highest_rise_of_the_group's_centre_Å": 2.72, "gained_by_changes_of_spin_state_eV": 0.08, "drift_of_the_total_energy_%_of_the_kick": 1.2}, {"kick_eV": 11.36, "outcome": "NH leaves", "after_fs": 136, "steps_calculated": 123, "highest_rise_of_the_group's_centre_Å": 5.74, "kinetic_energy_along_the_normal_eV": 0.71, "binding_that_remains_eV": 0.01, "spare_eV": 0.6, "gained_by_changes_of_spin_state_eV": 0.11, "drift_of_the_total_energy_%_of_the_kick": 1.7}], "tests_of_the_method": {"The frozen removal energy in r²SCAN on a shifted 2×2 mesh": {"eV": 7.97, "difference_eV": 0.07, "difference_%": 0.9}}, "structure": {"about": "In Å, with atoms counted from 0.", "cell": [[10.556, 0.0, 0.0], [-4.685, 8.773, 0.0], [0.0, 0.0, 28.0]], "symbols": ["Al", "Al", "Al", "Al", "Al", "Al", "N", "N", "N", "N", "N", "N", "Al", "Al", "Al", "Al", "Al", "Al", "N", "N", "N", "N", "N", "N", "Al", "Al", "Al", "Al", "Al", "Al", "N", "N", "N", "N", "N", "N", "Al", "Al", "Al", "Al", "Al", "Al", "N", "N", "N", "N", "N", "N", "Al", "Al", "Al", "Al", "Al", "Al", "N", "N", "N", "N", "N", "N", "Al", "Al", "Al", "Al", "Al", "Al", "N", "N", "N", "N", "N", "N", "Al", "Al", "Al", "Al", "Al", "Al", "N", "N", "N", "N", "N", "N", "Al", "Al", "Al", "Al", "Al", "Al", "N", "N", "N", "N", "N", "N", "N", "H", "H", "N", "H", "H", "N", "H", "H", "N", "H", "H", "N", "H", "H", "N", "H", "H", "H", "H", "H", "H", "H", "H", "N", "H", "H", "N", "H", "H", "N", "H", "H", "N", "H", "H", "N", "H", "H", "N", "H", "H", "H", "H", "H", "H", "H", "H"], "positions": [[4.128, 2.183, 4.49], [1.786, 6.569, 4.49], [6.866, 3.645, 4.49], [4.524, 8.031, 4.49], [-0.952, 5.107, 4.49], [1.391, 0.721, 4.49], [3.218, 3.846, 4.607], [0.875, 8.232, 4.607], [5.956, 5.308, 4.607], [8.298, 0.921, 4.608], [-1.863, 6.77, 4.607], [0.48, 2.384, 4.607], [4.29, 5.138, 5.457], [6.633, 0.752, 5.457], [7.028, 6.6, 5.457], [9.371, 2.214, 5.457], [-0.79, 8.062, 5.457], [1.553, 3.676, 5.457], [3.418, 6.799, 5.423], [5.761, 2.412, 5.423], [-4.4, 8.261, 5.423], [-2.057, 3.875, 5.423], [3.023, 0.95, 5.423], [0.681, 5.337, 5.423], [5.479, 2.925, 7.213], [3.136, 7.311, 7.213], [-2.339, 4.387, 7.213], [0.003, 0.001, 7.213], [0.398, 5.849, 7.213], [2.741, 1.463, 7.213], [4.581, 4.598, 7.232], [6.924, 0.212, 7.232], [-3.237, 6.06, 7.232], [-0.894, 1.674, 7.232], [-0.499, 7.522, 7.232], [1.844, 3.136, 7.232], [5.673, 5.849, 8.131], [8.016, 1.463, 8.131], [-2.145, 7.311, 8.131], [0.198, 2.925, 8.131], [5.278, 0.001, 8.131], [2.936, 4.387, 8.131], [4.781, 7.524, 8.116], [7.124, 3.138, 8.116], [1.648, 0.214, 8.116], [-0.694, 4.6, 8.116], [4.386, 1.676, 8.116], [2.043, 6.062, 8.116], [6.845, 3.656, 9.906], [4.502, 8.042, 9.906], [-0.974, 5.118, 9.906], [1.369, 0.731, 9.906], [1.764, 6.58, 9.906], [4.107, 2.193, 9.906], [5.952, 5.331, 9.92], [8.295, 0.944, 9.92], [-1.866, 6.793, 9.92], [0.477, 2.406, 9.92], [0.872, 8.255, 9.92], [3.215, 3.868, 9.92], [-3.511, 6.58, 10.823], [-1.168, 2.194, 10.822], [-0.773, 8.042, 10.823], [1.569, 3.656, 10.823], [6.65, 0.732, 10.823], [4.307, 5.118, 10.823], [-4.408, 8.253, 10.805], [-2.066, 3.867, 10.805], [3.015, 0.942, 10.805], [0.672, 5.329, 10.805], [5.753, 2.405, 10.805], [3.41, 6.791, 10.805], [8.199, 4.407, 12.579], [10.542, 0.021, 12.579], [0.381, 5.869, 12.58], [2.723, 1.482, 12.579], [3.119, 7.331, 12.58], [5.461, 2.944, 12.579], [-3.229, 6.067, 12.613], [-0.887, 1.681, 12.613], [-0.492, 7.529, 12.613], [1.851, 3.143, 12.613], [6.931, 0.219, 12.612], [4.589, 4.605, 12.613], [-2.125, 7.301, 13.544], [0.217, 2.914, 13.544], [0.613, 8.763, 13.544], [2.956, 4.375, 13.544], [8.036, 1.452, 13.543], [5.693, 5.839, 13.543], [1.652, 0.189, 13.427], [-0.691, 4.576, 13.427], [4.389, 1.651, 13.427], [2.047, 6.038, 13.428], [7.127, 3.114, 13.428], [4.784, 7.501, 13.428], [-1.74, 6.811, 15.264], [-0.776, 6.956, 15.562], [-2.341, 7.077, 16.038], [0.601, 2.422, 15.264], [0.001, 2.696, 16.036], [1.565, 2.56, 15.563], [0.998, 8.274, 15.265], [1.962, 8.412, 15.564], [0.398, 8.549, 16.036], [3.341, 3.881, 15.264], [2.743, 4.157, 16.037], [4.306, 4.025, 15.56], [8.419, 0.963, 15.264], [9.385, 1.101, 15.559], [7.824, 1.242, 16.037], [6.076, 5.351, 15.265], [7.042, 5.485, 15.559], [5.482, 5.633, 16.038], [1.444, 0.546, 14.373], [-0.899, 4.937, 14.372], [4.181, 2.009, 14.373], [1.839, 6.394, 14.374], [6.92, 3.47, 14.374], [4.576, 7.859, 14.373], [4.515, 1.695, 2.77], [5.476, 1.83, 2.475], [3.92, 1.971, 2.0], [2.173, 6.081, 2.771], [3.135, 6.218, 2.476], [1.577, 6.352, 2.0], [7.253, 3.156, 2.77], [8.215, 3.294, 2.476], [6.657, 3.428, 2.0], [4.91, 7.544, 2.77], [5.872, 7.679, 2.476], [4.315, 7.818, 2.0], [-0.566, 4.62, 2.77], [0.396, 4.754, 2.476], [-1.161, 4.895, 2.0], [1.778, 0.233, 2.77], [2.739, 0.37, 2.476], [1.182, 0.505, 2.0], [3.012, 4.201, 3.665], [0.67, 8.586, 3.665], [5.75, 5.662, 3.665], [8.093, 1.277, 3.665], [-2.068, 7.125, 3.665], [0.274, 2.738, 3.665]], "held_atoms": [0, 1, 2, 3, 4, 5, 6, 7, 8, 9, 10, 11, 12, 13, 14, 15, 16, 17, 18, 19, 20, 21, 22, 23, 24, 25, 26, 27, 28, 29, 30, 31, 32, 33, 34, 35, 36, 37, 38, 39, 40, 41, 42, 43, 44, 45, 46, 47, 120, 121, 122, 123, 124, 125, 126, 127, 128, 129, 130, 131, 132, 133, 134, 135, 136, 137, 138, 139, 140, 141, 142, 143], "kicked_atoms": [90, 114], "direction_of_the_kick": [0, 0, 1], "moves_of_over_0.2_Å_by_the_end_of_the_trial_at_11.36_eV": {"Al 73": [0.19, 0.07, 0.07], "Al 84": [0.16, -0.24, -0.25], "N 90": [0.24, -1.23, 5.84], "N 96": [-0.31, 0.61, -0.21], "H 97": [-0.49, 0.78, 0.05], "H 98": [-0.55, 0.23, -0.42], "N 99": [-0.25, 0.39, 0.11], "H 100": [0.33, 0.98, -0.12], "H 101": [-0.43, -0.27, 0.19], "H 103": [-0.13, -0.2, 0.19], "H 104": [-0.05, 0.25, 0.08], "H 106": [-0.1, -0.37, 0.08], "H 107": [-0.12, 0.14, 0.18], "H 109": [-0.32, 0.47, 0.3], "H 110": [-0.29, -0.3, -0.07], "N 111": [-0.2, 0.33, 0.16], "H 112": [-0.41, -0.25, 0.38], "H 113": [0.03, 0.8, -0.03], "H 114": [-0.41, -1.36, 4.31]}}, "run_times": ["r²SCAN relaxation in VASP (144 atoms): 232 s on 32 vCPUs (AMD EPYC).", "single point in VASP (r²SCAN), 5 runs (142 to 144 atoms): 65 to 258 s each on 32 vCPUs (AMD EPYC, Intel Xeon).", "single points of a free atom or molecule in VASP, in several spin states (r²SCAN), 2 runs (2 atoms): 53 to 56 s each on 16 vCPUs (AMD EPYC, Intel Xeon).", "a leg of a r²SCAN trajectory in VASP, 3 runs (144 atoms): 2,091 to 4,709 s each on 32 vCPUs (AMD EPYC).", "single points in VASP (r²SCAN, r²SCAN+rVV10, PBEsol, RPBE), 2 runs (142 to 144 atoms): 131 to 331 s each on 32 vCPUs (AMD EPYC, Intel Xeon).", "single points of a free atom or molecule in VASP, in several spin states (r²SCAN, r²SCAN+rVV10, PBEsol, RPBE) (2 atoms): 116 s on 16 vCPUs (AMD EPYC).", "r²SCAN single point in VASP, with Bader's charges by critic2 (144 atoms): 99 s on 32 vCPUs (Intel Xeon).", "single points in VASP (r²SCAN, HSE06), 2 runs (142 to 144 atoms): 359 to 392 s each on 32 vCPUs (AMD EPYC).", "single points of a free atom or molecule in VASP, in several spin states (r²SCAN, HSE06) (2 atoms): 86 s on 16 vCPUs (AMD EPYC)."]}